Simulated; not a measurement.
{"formula": "Ba3LaO4", "space_group": "I4/mmm", "property": "plasma frequency and Fermi velocity", "method": {"name": "r²SCAN", "program": "The DFT code and BoltzTraP2 26.3.1", "known_error": "In our tests on 28 metals, its plasma frequencies missed the measured ones by 13% in the median and were mostly too high, most of all in the magnets Fe and FeSn, at 1.7 and 2.6 times the measured."}, "notes": ["BoltzTraP2 interpolated the bands from 153 irreducible k-points. The sums over the Fermi surface are at 300 K, without spin–orbit coupling. The plasma frequency is Drude's, unscreened. All electrons are taken to have one mean free path λ, which isn't calculated. Correlations that make electrons heavier are left out."], "structure": {"cell": {"a": 5.418, "c": 10.921}, "sites": [["Ba", "2a", 0, 0, 0], ["Ba", "4d", 0, 0.5, 0.25], ["La", "2b", 0, 0, 0.5], ["O", "4c", 0, 0.5, 0], ["O", "4e", 0, 0, 0.2787]], "relaxed_in": "r²SCAN", "starting_structure": "a calculated one from the Alexandria database"}, "values": {"plasma_frequency_eV": 3.26, "rms_fermi_velocity_1e5_m_per_s": 5.9, "resistivity_times_mean_free_path_1e-16_ohm_m2": 27.6, "lowest_plasma_frequency_eV": 2.76, "highest_plasma_frequency_eV": 3.49, "resistivity_times_mean_free_path_along_best_axis_1e-16_ohm_m2": 24.6, "resistivity_times_mean_free_path_along_worst_axis_1e-16_ohm_m2": 36.9}, "ground_state": {"method": "r²SCAN", "program": "dft", "energy_above_hull_meV_per_atom": 69, "magnetic_order": "none"}, "notes_on_the_results": {"notes": ["The plasma frequency is 3.49 eV in the ab plane and 2.76 along c, with a root mean square of 3.26. On their own k-mesh, these sums have 0.23 states per eV and atom at the Fermi level.", "The resistivity times λ is 24.6 × 10⁻¹⁶ Ω m² in the ab plane and 36.9 along c, with a harmonic mean of 27.6."]}, "run_times": {"this_property": ["r²SCAN single point with band energies (8 atoms, 288 k-points, bands at 50 k-points): 11 s on 4 vCPUs (AMD EPYC).", "r²SCAN single point with band energies, 2 runs (8 atoms, 288 k-points): 8 s (bands at 153 k-points) and 11 s (bands at 320 k-points) on 16 vCPUs (AMD EPYC).", "BoltzTraP2, band interpolation and Boltzmann transport, 2 runs (8 atoms, 4 bands): 5 s (50 irreducible k-points) and 5 s (153 irreducible k-points) on 4 vCPUs (Intel Xeon).", "Together these used 6.5 vCPU-minutes."]}}